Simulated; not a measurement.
{"series": "dissociative adsorption, as the crystal changes (reaction: N₂H₄(g) → N₂H₃* + H*; face: (10-10); cover of the other sites: none; site: two top atoms that face each other across a trough)", "what_changes": "the crystal", "about": "These values are gathered from the members' own records, and the series may have further members that aren't given here. A pair of members is compared in the methods that have both. The methods disagree on it if two put it in opposite orders, each by more than any stated margin, and it's otherwise too close to tell if one is within that margin. Signs are counted likewise. A percentage is null where the mean size is within the margin. Agreement between methods doesn't show that they're right.", "quantities": [{"quantity": "the barrier from the lowest earlier minimum on the surface to the saddle, in eV", "methods_and_checks": ["Plane-wave PAW DFT on slabs in the DFT code, with no zero-point terms. A learned potential proposed the structures, r²SCAN+rVV10 converged them, and any other method is a single point on those. This sort of step missed our check against measurements. Against 3 measured activation energies of hydrides' and HCl's sticking on Si(001) and Ge(001), with zero-point terms added and the lowest of our mechanisms for each, r²SCAN+rVV10 was off by 0.33 eV on average (98% of their mean size), and too low in each. On the same structures the error was 0.26 eV (77%) in HSE06-D3(BJ), 0.21 eV (62%) in rev-vdW-DF2, 0.19 eV (57%) in RPBE. An apparent activation energy of sticking is only a rough measure of the saddle's energy from the gas. RPBE has no dispersion term, so can put a state that dispersion binds, as it does a large adsorbed molecule, far too high. The methods' agreement is therefore also counted without it."], "members": [{"member": "GaN, at two top atoms that face each other across a trough (bare Ga and bare N)", "r²SCAN+rVV10": 0.14, "HSE06-D3(BJ)": 0.16, "rev-vdW-DF2": 0.12, "RPBE": 0.13, "ωB97M-V": 0.23}, {"member": "InN, at two top atoms that face each other across a trough (bare In and bare N)", "r²SCAN+rVV10": 0.13, "HSE06-D3(BJ)": 0.16, "rev-vdW-DF2": 0.12, "RPBE": 0.14}], "agreement": {"margin": 0.03, "all methods but RPBE": {"on_each_member's_sign": {"agree": 2, "disagree": 0}, "on_each_pair's_order": {"agree": 0, "disagree": 0, "too_close_to_tell": 1}}, "all methods": {"on_each_member's_sign": {"agree": 2, "disagree": 0}, "on_each_pair's_order": {"agree": 0, "disagree": 0, "too_close_to_tell": 1}}, "HSE06-D3(BJ) against r²SCAN+rVV10": {"on_each_member's_sign": {"agree": 2, "disagree": 0}, "on_each_pair's_order": {"agree": 0, "disagree": 0, "too_close_to_tell": 1}, "mean_difference": 0.025, "mean_absolute_difference_as_percent_of_the_mean_size": 18.5, "mean_absolute_difference_in_changes_between_members_as_percent_of_their_mean_size": null}, "rev-vdW-DF2 against r²SCAN+rVV10": {"on_each_member's_sign": {"agree": 2, "disagree": 0}, "on_each_pair's_order": {"agree": 0, "disagree": 0, "too_close_to_tell": 1}, "mean_difference": -0.015, "mean_absolute_difference_as_percent_of_the_mean_size": 11.1, "mean_absolute_difference_in_changes_between_members_as_percent_of_their_mean_size": null}, "RPBE against r²SCAN+rVV10": {"on_each_member's_sign": {"agree": 2, "disagree": 0}, "on_each_pair's_order": {"agree": 0, "disagree": 0, "too_close_to_tell": 1}, "mean_difference": 0.0, "mean_absolute_difference_as_percent_of_the_mean_size": 7.4, "mean_absolute_difference_in_changes_between_members_as_percent_of_their_mean_size": null}}}, {"quantity": "the largest rise on the whole way from the reactants to the products, any desorption included, in eV", "methods_and_checks": ["Plane-wave PAW DFT on slabs in the DFT code, with no zero-point terms. A learned potential proposed the structures, r²SCAN+rVV10 converged them, and any other method is a single point on those. This sort of step missed our check against measurements. Against 3 measured activation energies of hydrides' and HCl's sticking on Si(001) and Ge(001), with zero-point terms added and the lowest of our mechanisms for each, r²SCAN+rVV10 was off by 0.33 eV on average (98% of their mean size), and too low in each. On the same structures the error was 0.26 eV (77%) in HSE06-D3(BJ), 0.21 eV (62%) in rev-vdW-DF2, 0.19 eV (57%) in RPBE. An apparent activation energy of sticking is only a rough measure of the saddle's energy from the gas. RPBE has no dispersion term, so can put a state that dispersion binds, as it does a large adsorbed molecule, far too high. The methods' agreement is therefore also counted without it."], "members": [{"member": "GaN, at two top atoms that face each other across a trough (bare Ga and bare N)", "r²SCAN+rVV10": 0.14, "HSE06-D3(BJ)": 0.16, "rev-vdW-DF2": 0.12, "RPBE": 0.13, "ωB97M-V": 0.23}, {"member": "InN, at two top atoms that face each other across a trough (bare In and bare N)", "r²SCAN+rVV10": 0.13, "HSE06-D3(BJ)": 0.16, "rev-vdW-DF2": 0.12, "RPBE": 0.14}], "agreement": {"margin": 0.03, "all methods but RPBE": {"on_each_member's_sign": {"agree": 2, "disagree": 0}, "on_each_pair's_order": {"agree": 0, "disagree": 0, "too_close_to_tell": 1}}, "all methods": {"on_each_member's_sign": {"agree": 2, "disagree": 0}, "on_each_pair's_order": {"agree": 0, "disagree": 0, "too_close_to_tell": 1}}, "HSE06-D3(BJ) against r²SCAN+rVV10": {"on_each_member's_sign": {"agree": 2, "disagree": 0}, "on_each_pair's_order": {"agree": 0, "disagree": 0, "too_close_to_tell": 1}, "mean_difference": 0.025, "mean_absolute_difference_as_percent_of_the_mean_size": 18.5, "mean_absolute_difference_in_changes_between_members_as_percent_of_their_mean_size": null}, "rev-vdW-DF2 against r²SCAN+rVV10": {"on_each_member's_sign": {"agree": 2, "disagree": 0}, "on_each_pair's_order": {"agree": 0, "disagree": 0, "too_close_to_tell": 1}, "mean_difference": -0.015, "mean_absolute_difference_as_percent_of_the_mean_size": 11.1, "mean_absolute_difference_in_changes_between_members_as_percent_of_their_mean_size": null}, "RPBE against r²SCAN+rVV10": {"on_each_member's_sign": {"agree": 2, "disagree": 0}, "on_each_pair's_order": {"agree": 0, "disagree": 0, "too_close_to_tell": 1}, "mean_difference": 0.0, "mean_absolute_difference_as_percent_of_the_mean_size": 7.4, "mean_absolute_difference_in_changes_between_members_as_percent_of_their_mean_size": null}}}, {"quantity": "the saddle's energy from the gas, in eV", "methods_and_checks": ["Plane-wave PAW DFT on slabs in the DFT code, with no zero-point terms. A learned potential proposed the structures, r²SCAN+rVV10 converged them, and any other method is a single point on those. This sort of step missed our check against measurements. Against 3 measured activation energies of hydrides' and HCl's sticking on Si(001) and Ge(001), with zero-point terms added and the lowest of our mechanisms for each, r²SCAN+rVV10 was off by 0.33 eV on average (98% of their mean size), and too low in each. On the same structures the error was 0.26 eV (77%) in HSE06-D3(BJ), 0.21 eV (62%) in rev-vdW-DF2, 0.19 eV (57%) in RPBE. An apparent activation energy of sticking is only a rough measure of the saddle's energy from the gas. RPBE has no dispersion term, so can put a state that dispersion binds, as it does a large adsorbed molecule, far too high. The methods' agreement is therefore also counted without it."], "members": [{"member": "GaN, at two top atoms that face each other across a trough (bare Ga and bare N)", "r²SCAN+rVV10": -2.04, "HSE06-D3(BJ)": -1.94, "rev-vdW-DF2": -1.88, "RPBE": -1.09, "ωB97M-V": -1.88}, {"member": "InN, at two top atoms that face each other across a trough (bare In and bare N)", "r²SCAN+rVV10": -1.79, "HSE06-D3(BJ)": -1.65, "rev-vdW-DF2": -1.62, "RPBE": -0.89}], "agreement": {"margin": 0.03, "all methods but RPBE": {"on_each_member's_sign": {"agree": 2, "disagree": 0}, "on_each_pair's_order": {"agree": 1, "disagree": 0}}, "all methods": {"on_each_member's_sign": {"agree": 2, "disagree": 0}, "on_each_pair's_order": {"agree": 1, "disagree": 0}}, "HSE06-D3(BJ) against r²SCAN+rVV10": {"on_each_member's_sign": {"agree": 2, "disagree": 0}, "on_each_pair's_order": {"agree": 1, "disagree": 0}, "mean_difference": 0.12, "mean_absolute_difference_as_percent_of_the_mean_size": 6.3, "mean_absolute_difference_in_changes_between_members_as_percent_of_their_mean_size": 16.0}, "rev-vdW-DF2 against r²SCAN+rVV10": {"on_each_member's_sign": {"agree": 2, "disagree": 0}, "on_each_pair's_order": {"agree": 1, "disagree": 0}, "mean_difference": 0.165, "mean_absolute_difference_as_percent_of_the_mean_size": 8.6, "mean_absolute_difference_in_changes_between_members_as_percent_of_their_mean_size": 4.0}, "RPBE against r²SCAN+rVV10": {"on_each_member's_sign": {"agree": 2, "disagree": 0}, "on_each_pair's_order": {"agree": 1, "disagree": 0}, "mean_difference": 0.925, "mean_absolute_difference_as_percent_of_the_mean_size": 48.3, "mean_absolute_difference_in_changes_between_members_as_percent_of_their_mean_size": 20.0}}}, {"quantity": "the adsorption energy, in eV", "methods_and_checks": ["Plane-wave PAW DFT on slabs in the DFT code, with no zero-point terms. A learned potential proposed the structures, r²SCAN+rVV10 converged them, and any other method is a single point on those. This sort of step missed our check against measurements. Against 3 measured activation energies of hydrides' and HCl's sticking on Si(001) and Ge(001), with zero-point terms added and the lowest of our mechanisms for each, r²SCAN+rVV10 was off by 0.33 eV on average (98% of their mean size), and too low in each. On the same structures the error was 0.26 eV (77%) in HSE06-D3(BJ), 0.21 eV (62%) in rev-vdW-DF2, 0.19 eV (57%) in RPBE. An apparent activation energy of sticking is only a rough measure of the saddle's energy from the gas. RPBE has no dispersion term, so can put a state that dispersion binds, as it does a large adsorbed molecule, far too high. The methods' agreement is therefore also counted without it."], "members": [{"member": "GaN, at two top atoms that face each other across a trough (bare Ga and bare N)", "r²SCAN+rVV10": -2.18, "HSE06-D3(BJ)": -2.11, "rev-vdW-DF2": -2.01, "RPBE": -1.23, "ωB97M-V": -2.11}, {"member": "InN, at two top atoms that face each other across a trough (bare In and bare N)", "r²SCAN+rVV10": -1.92, "HSE06-D3(BJ)": -1.81, "rev-vdW-DF2": -1.74, "RPBE": -1.03}], "agreement": {"margin": 0.03, "all methods but RPBE": {"on_each_member's_sign": {"agree": 2, "disagree": 0}, "on_each_pair's_order": {"agree": 1, "disagree": 0}}, "all methods": {"on_each_member's_sign": {"agree": 2, "disagree": 0}, "on_each_pair's_order": {"agree": 1, "disagree": 0}}, "HSE06-D3(BJ) against r²SCAN+rVV10": {"on_each_member's_sign": {"agree": 2, "disagree": 0}, "on_each_pair's_order": {"agree": 1, "disagree": 0}, "mean_difference": 0.09, "mean_absolute_difference_as_percent_of_the_mean_size": 4.4, "mean_absolute_difference_in_changes_between_members_as_percent_of_their_mean_size": 15.4}, "rev-vdW-DF2 against r²SCAN+rVV10": {"on_each_member's_sign": {"agree": 2, "disagree": 0}, "on_each_pair's_order": {"agree": 1, "disagree": 0}, "mean_difference": 0.175, "mean_absolute_difference_as_percent_of_the_mean_size": 8.5, "mean_absolute_difference_in_changes_between_members_as_percent_of_their_mean_size": 3.8}, "RPBE against r²SCAN+rVV10": {"on_each_member's_sign": {"agree": 2, "disagree": 0}, "on_each_pair's_order": {"agree": 1, "disagree": 0}, "mean_difference": 0.92, "mean_absolute_difference_as_percent_of_the_mean_size": 44.9, "mean_absolute_difference_in_changes_between_members_as_percent_of_their_mean_size": 23.1}}}, {"quantity": "the reaction energy, in eV", "methods_and_checks": ["Plane-wave PAW DFT on slabs in the DFT code, with no zero-point terms. A learned potential proposed the structures, r²SCAN+rVV10 converged them, and any other method is a single point on those. This sort of step missed our check against measurements. Against 3 measured activation energies of hydrides' and HCl's sticking on Si(001) and Ge(001), with zero-point terms added and the lowest of our mechanisms for each, r²SCAN+rVV10 was off by 0.33 eV on average (98% of their mean size), and too low in each. On the same structures the error was 0.26 eV (77%) in HSE06-D3(BJ), 0.21 eV (62%) in rev-vdW-DF2, 0.19 eV (57%) in RPBE. An apparent activation energy of sticking is only a rough measure of the saddle's energy from the gas. RPBE has no dispersion term, so can put a state that dispersion binds, as it does a large adsorbed molecule, far too high. The methods' agreement is therefore also counted without it."], "members": [{"member": "GaN, at two top atoms that face each other across a trough (bare Ga and bare N)", "r²SCAN+rVV10": -2.64, "HSE06-D3(BJ)": -2.59, "rev-vdW-DF2": -2.39, "RPBE": -1.67, "ωB97M-V": -2.66}, {"member": "InN, at two top atoms that face each other across a trough (bare In and bare N)", "r²SCAN+rVV10": -2.45, "HSE06-D3(BJ)": -2.39, "rev-vdW-DF2": -2.19, "RPBE": -1.55}], "agreement": {"margin": 0.03, "all methods but RPBE": {"on_each_member's_sign": {"agree": 2, "disagree": 0}, "on_each_pair's_order": {"agree": 1, "disagree": 0}}, "all methods": {"on_each_member's_sign": {"agree": 2, "disagree": 0}, "on_each_pair's_order": {"agree": 1, "disagree": 0}}, "HSE06-D3(BJ) against r²SCAN+rVV10": {"on_each_member's_sign": {"agree": 2, "disagree": 0}, "on_each_pair's_order": {"agree": 1, "disagree": 0}, "mean_difference": 0.055, "mean_absolute_difference_as_percent_of_the_mean_size": 2.2, "mean_absolute_difference_in_changes_between_members_as_percent_of_their_mean_size": 5.3}, "rev-vdW-DF2 against r²SCAN+rVV10": {"on_each_member's_sign": {"agree": 2, "disagree": 0}, "on_each_pair's_order": {"agree": 1, "disagree": 0}, "mean_difference": 0.255, "mean_absolute_difference_as_percent_of_the_mean_size": 10.0, "mean_absolute_difference_in_changes_between_members_as_percent_of_their_mean_size": 5.3}, "RPBE against r²SCAN+rVV10": {"on_each_member's_sign": {"agree": 2, "disagree": 0}, "on_each_pair's_order": {"agree": 1, "disagree": 0}, "mean_difference": 0.935, "mean_absolute_difference_as_percent_of_the_mean_size": 36.7, "mean_absolute_difference_in_changes_between_members_as_percent_of_their_mean_size": 36.8}}}]}